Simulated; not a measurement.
{"formula": "RbF", "space_group": "Fm-3m", "property": "relaxed structure and ground state", "method": {"name": "r²SCAN", "program": "dft", "in_general": "The crystal is relaxed with density functional theory in a plane-wave PAW code, using r²SCAN, a meta-GGA functional, with spin. DFT starts from a learned potential's guess (PET-MAD or PET-OMat) where that lies near the starting structure, and from the starting structure too where the guess goes far. A few collinear magnetic orders are tried wherever a moment survives, and the relaxation keeps the starting symmetry unless such an order lowers it. All this is at 0 K, for perfectly ordered crystals, without zero-point energy, spin–orbit coupling, a Hubbard U or long-range dispersion forces."}, "structure": {"cell": {"a": 5.636}, "sites": [["Rb", "4a", 0, 0, 0], ["F", "4b", 0.5, 0.5, 0.5]], "relaxed_in": "r²SCAN", "starting_structure": "a measured one from the Crystallography Open Database", "before_relaxation": {"space_group": "Fm-3m", "cell": {"a": 5.64}, "sites": [["Rb", "4a", 0, 0, 0], ["F", "4b", 0.5, 0.5, 0.5]]}}, "values": {"volume_Å3_per_atom": 22.38, "density_g_per_cm3": 3.88, "formation_energy_eV_per_atom": -2.87, "cohesive_energy_eV_per_atom": 3.68, "band_gap_eV": 6.37, "least_direct_gap_eV": 6.47, "magnetic_order": "none"}, "measured": ["Measured at an unlisted temperature: a = 5.640 Å (Wyckoff, Crystal Structures, volume 1, 1963; COD 9008708). The relaxed volume is 0.2% smaller."], "notes_on_the_results": {"notes": ["Relaxed RbF: space group Fm-3m, 2 atoms in the primitive cell, 22.38 Å³ per atom, 3.88 g/cm³", "Neighbours: Rb has 6 F at 2.82 Å [RbF₆ octahedron]. F has 6 Rb at 2.82 Å. The shortest Rb–Rb distance is 3.99 Å.", "Formation energy: −2.870 eV per atom, from bcc Rb (space group Im-3m) and F₂ molecules.", "Cohesive energy: 3.68 eV per atom, from free atoms. The elements' own are Rb 0.75, F 0.88.", "Magnetism: no moments survive from a start with parallel spins.", "Band gap (r²SCAN): 6.37 eV, indirect, from X to Γ. The least direct gap is 6.47 eV, at Γ."]}, "run_times": {"this_calculation": ["r²SCAN single point, 2 runs (2 atoms): 1 s (1,024 k-points) and 2 s (6×6×6 k-mesh, spin-polarised) on 4 vCPUs (Intel Xeon).", "r²SCAN relaxation (2 atoms, 6×6×6 k-mesh, 4 steps): 2 s on 4 vCPUs (Intel Xeon).", "r²SCAN single point with band energies, 2 runs (2 atoms, 6×6×6 k-mesh): 1 s (bands at 68 k-points) and 1 s (bands at 12 k-points) on 4 vCPUs (Intel Xeon).", "Together these used 28 vCPU-seconds."]}}